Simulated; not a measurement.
{"formula": "Rb3MgHg2F9", "space_group": "P-3m1", "property": "refractive index and optical absorption", "method": {"name": "r²SCAN by independent particles, moved to HSE06's gap, without excitons, local fields, phonons or spin–orbit coupling", "program": "dft", "known_error": "In our tests on 54 crystals with direct gaps over 1.2 eV, it missed the refractive index measured below the gap by 3% on average, while Abbe numbers were about a quarter too high, and absorption near the edge was often only half the measured."}, "notes": ["If p, d or f levels of Hg form a band edge, spin–orbit coupling mixes them, which can brighten a weak or forbidden transition, though not one that parity forbids, and can shrink the spread between polarisations.", "The onsets share the error of HSE06's gap. In our tests on 150 semiconductors to which it gave 1 to 4 eV, HSE06 missed the measured gap by 0.3 eV on average, and was up to about 1 eV too narrow in ionic ones.", "The remaining notes are on the crystal's structure and ground state.", "The gap of a halide in r²SCAN is typically 25 to 35% too narrow, by our tests.", "With spin–orbit coupling a gap in r²SCAN is usually too narrow, so it needn't be nearer the real one than the gap without."], "caution": "Some of these results are doubtful; see the notes after them.", "values": {"refractive_index_at_long_wavelengths": 1.56, "electronic_permittivity": 2.43, "refractive_index_at_589_nm": 1.58, "birefringence_at_long_wavelengths": 0.001, "birefringence_at_589_nm": 0.0, "abbe_number": 43, "onset_of_direct_absorption_at_1_per_μm_eV": 4.14, "onset_above_band_gap_eV": 0.31, "onset_of_direct_absorption_at_10_per_μm_eV": 5.85, "direct_absorption_at_589_nm_per_μm": 0, "efficiency_of_an_ideal_solar_cell_0.5_μm_thick_by_direct_absorption_percent": 0.0}, "structure": {"cell": {"a": 6.16, "c": 7.574}, "sites": [["Rb", "1a", 0, 0, 0], ["Rb", "2d", "1/3", "2/3", 0.3269], ["Mg", "1b", 0, 0, 0.5], ["Hg", "2d", "1/3", "2/3", 0.8121], ["F", "3e", 0.5, 0, 0], ["F", "6i", 0.1528, 0.8472, 0.6508]], "relaxed_in": "r²SCAN", "starting_structure": "a calculated one from the Alexandria database"}, "ground_state": {"method": "r²SCAN", "program": "dft", "energy_above_hull_meV_per_atom": 4, "magnetic_order": "none"}, "notes_on_the_results": {"notes": ["Every transition is moved up by 1.29 eV, which makes the least direct gap 3.91 eV, as in HSE06. The band gap in HSE06 is 3.83 eV, and without phonons nothing is absorbed between the two.", "The transition across r²SCAN's least direct gap, at Γ, is weak: its Kane energy 2|p|²/m is 0.20 eV, as a mean over polarisations (0.31 across c and 0.00 along c). That is summed over the 2 transitions within about 0.03 eV of the lowest. The first transition at that point whose mean Kane energy is 1 eV or more lies 1.58 eV higher.", "Some polarisation reaches 1 per μm at 4.04 eV, and at 5.27 eV all of them do, a spread of 1.23 eV. By axis, it is first reached at 4.04 eV across c and 5.27 eV along c.", "Up to 11 eV, the mean ε₂, smoothed by 0.1 eV, has peaks of 1.8 at 6.7 eV, 1.8 at 7.4 eV, 0.79 at 9.5 eV and 0.76 at 10.2 eV.", "Spin–orbit coupling, which is left out, narrows the least direct gap by 0.12 eV, and may move the onsets by as much."]}, "run_times": {"this_property": ["HSE06 single point with band energies (15 atoms, 36 k-points, bands at 3 k-points): 31 s on 16 vCPUs (Intel Xeon).", "r²SCAN single point with independent-particle optics (15 atoms, 100 k-points, 121 bands, k·p interpolation between the k-points): 24 s on 4 vCPUs (AMD EPYC).", "r²SCAN single point with independent-particle optics (15 atoms, 100 k-points, 1 k-point for the optics, 26 empty bands): 9 s on 4 vCPUs (AMD EPYC).", "Together these used 10 vCPU-minutes."]}}